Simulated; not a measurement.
{"formula": "MnCoSi", "space_group": "Pnma", "property": "shifts of the vibrations at Γ with pressure", "method": {"name": "harmonic modes at Γ, from force constants by displacements in r²SCAN, in cells with 2% less and more volume, with the shape and atoms relaxed, in the same magnetic order", "program": "The DFT code, with our own scripts for the modes and their slopes", "known_error": "In our only test on a metal, Sb, the slope was nearly twice the measured one, while in 14 insulators without moments, half of 62 measured slopes, all under 10 cm⁻¹ per GPa, were met within 0.4."}, "notes": ["A Grüneisen parameter is −d ln ν/d ln V, and a slope is that times the frequency over the bulk modulus, both at zero pressure and 0 K.", "In our tests, two codes' Grüneisen parameters differed by up to 0.15 for lines above 170 cm⁻¹, and mostly by up to 0.4 for those from 90 to 150, and none under 90 was compared. For a line near 90 cm⁻¹ that pressure softens fast, they were −5.9 and −4.4.", "The k-points can move a metal's low modes far: in our tests a denser mesh raised one by half in one metal, and made a large imaginary one real in another.", "The remaining notes are on the crystal's structure and ground state.", "r²SCAN can give a metal moments that are too large, or that the real one lacks, and can choose the wrong order.", "r²SCAN's large moments on Mn made several metals' volumes over 5% too large in our tests."], "caution": "Some of these results are doubtful; see the notes after them.", "structure": {"cell": {"a": 5.764, "b": 3.705, "c": 6.743}, "sites": [["Mn", "4c", 0.0165, 0.25, 0.1872], ["Co", "4c", 0.1615, 0.25, 0.5581], ["Si", "4c", 0.2757, 0.25, 0.8784]], "relaxed_in": "r²SCAN", "starting_structure": "a measured one from the Crystallography Open Database"}, "values": {"highest_mode_slope_cm-1_per_GPa": 3.7, "highest_mode_gruneisen_parameter": 1.37, "least_gruneisen_parameter_of_modes_from_50_cm-1": 0.4, "modes": [{"frequency_cm-1": 117, "symmetry": "Ag", "allowed_in": "Raman", "gruneisen_parameter": 0.4, "slope_cm-1_per_GPa": 0.3, "kinetic_energy_and_motion": "Mn 51%, Co 25%, Si 24%"}, {"frequency_cm-1": 148, "symmetry": "B1u", "allowed_in": "infrared", "gruneisen_parameter": 1.1, "slope_cm-1_per_GPa": 1.0, "kinetic_energy_and_motion": "Co 45%, Mn 34%, Si 21%"}, {"frequency_cm-1": 158, "symmetry": "B1g", "allowed_in": "Raman", "gruneisen_parameter": 1.1, "slope_cm-1_per_GPa": 1.1, "kinetic_energy_and_motion": "Mn 71%, Si 17%"}, {"frequency_cm-1": 164, "symmetry": "Ag", "allowed_in": "Raman", "gruneisen_parameter": 1.5, "slope_cm-1_per_GPa": 1.5, "kinetic_energy_and_motion": "Mn 84%"}, {"frequency_cm-1": 165, "symmetry": "B3u", "allowed_in": "infrared", "gruneisen_parameter": 1.7, "slope_cm-1_per_GPa": 1.7, "kinetic_energy_and_motion": "Mn 62%, Co 32%"}, {"frequency_cm-1": 175, "symmetry": "Au", "allowed_in": "neither Raman nor infrared", "gruneisen_parameter": 1.12, "slope_cm-1_per_GPa": 1.2, "kinetic_energy_and_motion": "Co 84%, Si 16%"}, {"frequency_cm-1": 183, "symmetry": "B2g", "allowed_in": "Raman", "gruneisen_parameter": 2.31, "slope_cm-1_per_GPa": 2.6, "kinetic_energy_and_motion": "Mn 92%"}, {"frequency_cm-1": 191, "symmetry": "B3g", "allowed_in": "Raman", "gruneisen_parameter": 1.51, "slope_cm-1_per_GPa": 1.8, "kinetic_energy_and_motion": "Co 51%, Mn 37%"}, {"frequency_cm-1": 193, "symmetry": "Au", "allowed_in": "neither Raman nor infrared", "gruneisen_parameter": 2.03, "slope_cm-1_per_GPa": 2.4, "kinetic_energy_and_motion": "Mn 99%"}, {"frequency_cm-1": 207, "symmetry": "B3g", "allowed_in": "Raman", "gruneisen_parameter": 1.51, "slope_cm-1_per_GPa": 1.9, "kinetic_energy_and_motion": "Mn 63%, Co 30%"}, {"frequency_cm-1": 209, "symmetry": "B3u", "allowed_in": "infrared", "gruneisen_parameter": 1.65, "slope_cm-1_per_GPa": 2.1, "kinetic_energy_and_motion": "Mn 84%"}, {"frequency_cm-1": 219, "symmetry": "Ag", "allowed_in": "Raman", "gruneisen_parameter": 1.44, "slope_cm-1_per_GPa": 1.9, "kinetic_energy_and_motion": "Co 51%, Mn 38%"}, {"frequency_cm-1": 220, "symmetry": "B2g", "allowed_in": "Raman", "gruneisen_parameter": 1.54, "slope_cm-1_per_GPa": 2.1, "kinetic_energy_and_motion": "Mn 92%"}, {"frequency_cm-1": 221, "symmetry": "B2u", "allowed_in": "infrared", "gruneisen_parameter": 2.07, "slope_cm-1_per_GPa": 2.8, "kinetic_energy_and_motion": "Mn 56%, Co 43%"}, {"frequency_cm-1": 222, "symmetry": "B1u", "allowed_in": "infrared", "gruneisen_parameter": 2.12, "slope_cm-1_per_GPa": 2.9, "kinetic_energy_and_motion": "Co 59%, Mn 40%"}, {"frequency_cm-1": 223, "symmetry": "Ag", "allowed_in": "Raman", "gruneisen_parameter": 1.4, "slope_cm-1_per_GPa": 1.9, "kinetic_energy_and_motion": "Co 77%"}, {"frequency_cm-1": 236, "symmetry": "B1g", "allowed_in": "Raman", "gruneisen_parameter": 1.14, "slope_cm-1_per_GPa": 1.7, "kinetic_energy_and_motion": "Co 73%, Mn 22%"}, {"frequency_cm-1": 247, "symmetry": "B1u", "allowed_in": "infrared", "gruneisen_parameter": 1.85, "slope_cm-1_per_GPa": 2.8, "kinetic_energy_and_motion": "Mn 78%, Co 20%"}, {"frequency_cm-1": 253, "symmetry": "B2g", "allowed_in": "Raman", "gruneisen_parameter": 0.8, "slope_cm-1_per_GPa": 1.3, "kinetic_energy_and_motion": "Co 88%"}, {"frequency_cm-1": 272, "symmetry": "B2g", "allowed_in": "Raman", "gruneisen_parameter": 0.94, "slope_cm-1_per_GPa": 1.6, "kinetic_energy_and_motion": "Co 91%"}, {"frequency_cm-1": 276, "symmetry": "B3u", "allowed_in": "infrared", "gruneisen_parameter": 1.38, "slope_cm-1_per_GPa": 2.4, "kinetic_energy_and_motion": "Co 100%"}, {"frequency_cm-1": 341, "symmetry": "B3u", "allowed_in": "infrared", "gruneisen_parameter": 1.23, "slope_cm-1_per_GPa": 2.6, "kinetic_energy_and_motion": "Si 83%, Mn 15%"}, {"frequency_cm-1": 346, "symmetry": "B1u", "allowed_in": "infrared", "gruneisen_parameter": 1.37, "slope_cm-1_per_GPa": 2.9, "kinetic_energy_and_motion": "Si 82%; stretches Co–Si"}, {"frequency_cm-1": 353, "symmetry": "Ag", "allowed_in": "Raman", "gruneisen_parameter": 1.64, "slope_cm-1_per_GPa": 3.6, "kinetic_energy_and_motion": "Si 72%, Co 15%; stretches Co–Si"}, {"frequency_cm-1": 356, "symmetry": "B2g", "allowed_in": "Raman", "gruneisen_parameter": 1.24, "slope_cm-1_per_GPa": 2.7, "kinetic_energy_and_motion": "Si 89%; stretches Co–Si"}, {"frequency_cm-1": 405, "symmetry": "B3u", "allowed_in": "infrared", "gruneisen_parameter": 1.31, "slope_cm-1_per_GPa": 3.3, "kinetic_energy_and_motion": "Si 87%; stretches Co–Si"}, {"frequency_cm-1": 414, "symmetry": "B2g", "allowed_in": "Raman", "gruneisen_parameter": 1.34, "slope_cm-1_per_GPa": 3.4, "kinetic_energy_and_motion": "Si 93%; stretches Co–Si"}, {"frequency_cm-1": 416, "symmetry": "B1u", "allowed_in": "infrared", "gruneisen_parameter": 1.45, "slope_cm-1_per_GPa": 3.7, "kinetic_energy_and_motion": "Si 74%, Co 25%; stretches Co–Si"}, {"frequency_cm-1": 419, "symmetry": "Ag", "allowed_in": "Raman", "gruneisen_parameter": 1.48, "slope_cm-1_per_GPa": 3.8, "kinetic_energy_and_motion": "Si 76%, Co 23%; stretches Co–Si"}, {"frequency_cm-1": 421, "symmetry": "Au", "allowed_in": "neither Raman nor infrared", "gruneisen_parameter": 1.29, "slope_cm-1_per_GPa": 3.4, "kinetic_energy_and_motion": "Si 84%, Co 16%; stretches Co–Si"}, {"frequency_cm-1": 435, "symmetry": "B3g", "allowed_in": "Raman", "gruneisen_parameter": 1.29, "slope_cm-1_per_GPa": 3.5, "kinetic_energy_and_motion": "Si 81%, Co 19%; stretches Co–Si"}, {"frequency_cm-1": 435, "symmetry": "B2u", "allowed_in": "infrared", "gruneisen_parameter": 1.28, "slope_cm-1_per_GPa": 3.5, "kinetic_energy_and_motion": "Si 79%, Co 16%; stretches Co–Si"}, {"frequency_cm-1": 440, "symmetry": "B1g", "allowed_in": "Raman", "gruneisen_parameter": 1.37, "slope_cm-1_per_GPa": 3.7, "kinetic_energy_and_motion": "Si 78%; stretches Co–Si"}], "bulk_modulus_GPa": 162, "percent_change_of_axes_for_1_percent_of_volume": {"a": 0.51, "b": 0.36, "c": 0.13}}, "ground_state": {"method": "r²SCAN", "program": "dft", "energy_above_hull_meV_per_atom": 0, "magnetic_order": "ferromagnetic"}, "notes_on_the_results": {"notes": ["If it's really a metal, free electrons largely hide the infrared lines.", "A separate calculation of its harmonic spectrum, by frozen waves, found no imaginary mode at its own wavevectors."]}, "run_times": {"this_property": ["r²SCAN relaxation in a fixed cell, 6 runs (12 atoms, 600 k-points, spin-polarised): from 24 s (1 step) to 63 s (4 steps) on 16 vCPUs (AMD EPYC), summing to 4.2 min.", "r²SCAN finite-difference Γ-point phonons with their ground state, 3 runs (12 atoms, 600 k-points, spin-polarised): 14 to 27 min each on 16 vCPUs (AMD EPYC), summing to 55 min.", "Together these used 16 vCPU-hours."]}}